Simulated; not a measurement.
{"formula": "Y3Ni2RhIn3", "space_group": "P-62m", "property": "optical response and colour of a metal", "method": {"name": "r²SCAN", "program": "dft", "known_error": "In our tests on 21 metals, its reflectance near 633 nm missed the measured one by 4 percentage points in the median, but by 19 to 28 in copper, TiN and AuAl₂, and in an earlier test by 38 in VN."}, "notes": ["The spectrum is that of independent particles, without local fields or spin–orbit coupling. The free electrons' damping isn't calculated, but taken as 0.1 eV. The transitions between bands are smeared by 0.1 eV, and their lifetimes, which would smooth peaks and dips, are left out.", "A reflectance is a flat surface's at normal incidence, and the colour is that of its mirror reflection in daylight. They and ε are means over polarisations. The film is free-standing and has that mean ε, and the sunlight is AM1.5G. The sphere is far smaller than the wavelength, and a value for a range is a mean over photon energy. The dip is the lowest clear local minimum from 390 to 750 nm, and its place is only rough.", "The lowest plasmon is taken as the first energy at which ε₁ rises through zero with an ε₂ under 2, or under 5 if that zero is sharp. The strongest peak of energy loss can lie far higher. Over 8 eV ε₁ often grazes zero, so the plasmon can be many eV wide, and another zero could have counted. Its energy hasn't been tested against measurement."], "values": {"unscreened_plasma_energy_of_free_electrons_eV": 3.7, "least_unscreened_plasma_energy_over_polarisations_eV": 3.44, "polarisation_of_plasmon_and_onset": "along c", "lowest_plasmon_eV": 13.03, "interband_onset_eV": null, "reflectance_percent": {"450 nm": 52, "550 nm": 49, "633 nm": 47, "650 nm": 48}, "permittivity_at_633_nm": {"ε1": 1.7, "ε2": 15}, "dip_in_reflectance": {"wavelength_nm": 620, "reflectance_percent": 47}, "interband_ε2": {"0.5 eV": 60, "0.75 eV": 46, "1 eV": 27, "1.25 eV": 20, "1.5 eV": 17, "2 eV": 15, "3 eV": 11, "5 eV": 6.1}, "colour_CIELAB": {"L*": 76, "a*": -2, "b*": -3, "C*": 4}, "sunlight_absorbed_by_an_opaque_piece_percent": 43, "daylight_through_a_10_nm_film_percent": 26, "width_of_hyperbolic_range_eV": 0.0, "absorption_of_a_small_sphere_in_water_um2_per_um3": {"400 to 700 nm": 17, "700 to 1350 nm": 7.2}, "mean_interband_ε2_from_800_to_2500_nm": 32}, "structure": {"cell": {"a": 7.442, "c": 3.853}, "sites": [["Y", "3f", 0.4066, 0, 0], ["Ni", "2d", "1/3", "2/3", 0.5], ["Rh", "1a", 0, 0, 0], ["In", "3g", 0.7378, 0, 0.5]], "relaxed_in": "r²SCAN", "starting_structure": "a calculated one from the Open Quantum Materials Database"}, "ground_state": {"method": "r²SCAN", "program": "dft", "energy_above_hull_meV_per_atom": 36, "magnetic_order": "none"}, "notes_on_the_results": {"notes": ["The free electrons' plasma energy is 3.70 eV (3.4 across c and 4.2 along c). The plasmon is given for light polarised along c, where the crystal conducts best. That polarisation's ε₁ first rises through zero at 1.79 eV, but with an ε₂ of 13 that is too damped to count as a plasmon. The lowest zero that is sharp, or has little loss, is the plasmon at 13.03 eV.", "For light polarised along c, the ε₂ of the transitions between bands is already over 1 at 0.3 eV, the lowest energy that is looked at, so no onset is given. A clear window, in which it stays under 1 just above the plasmon, is looked for only where the plasmon lies under 5 eV.", "At 633 nm, depending on the polarisation, it reflects 49% across c and 42% along c, a contrast of 7 points.", "The absorption of a small sphere of it in water has no strong, clear peak between 0.5 and 5 eV, but rises to 81 μm² per μm³ by 5 eV. The sphere's plasmon needs ε₁ near −3.5 and a small ε₂.", "From 3.30 eV to 3.60 eV, ε₁ is negative for one polarisation and positive for another, and that is the widest of several such stretches. But to count as hyperbolic it has to be larger in size than ε₂ in both, and no such range is 0.05 eV wide. Within that stretch it comes nearest at 3.44 eV, where ε is −1.2 + 11i across c and 1.2 + 11i along c."]}, "run_times": {"this_property": ["r²SCAN single point with independent-particle optics (9 atoms, 396 k-points, 149 bands, k·p interpolation between the k-points): 96 s on 4 vCPUs (AMD EPYC)."]}}